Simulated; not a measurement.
{"title": "On bare β-Ga₂O₃(010), SOCl₂ hands one Cl to one Ga atom, while the rest of it bonds to an O atom", "sort": "barrier of a ligand's transfer to an oxide", "process": "A model of a step in thermal atomic layer etching. Materials and reagents are varied systematically, so this pair needn't be a known or workable etch.", "equation": "O* + SOCl₂ → O–SOCl* + Cl*", "notation": "A star marks what is bound to the surface. Each gas is the one written molecule, though some would condense or form dimers, as those of Al and Ga do strongly.", "surface": "bare β-Ga₂O₃(010). The reacting atom is one of the top Ga atoms, chosen for its low coordination. It starts with 3 O as neighbours. Only paths that hand the ligand to that atom were searched.", "series": [{"series": "On oxides, SOCl₂ hands one Cl to a metal atom, while the rest of it bonds to an O atom", "what_changes": "the surface", "here": "bare β-Ga₂O₃(010)"}, {"series": "On bare β-Ga₂O₃(010), a reagent hands one Cl to one Ga atom, while the rest of it bonds to an O atom", "what_changes": "the reagent", "here": "SOCl₂"}], "method": {"slab": "The slab was cut from the bulk crystal, with 6 planes, of which the lowest 2 are held. Its back is bare and relaxed. For this record DFT relaxed all but the 40 held atoms of the slab's 120 (Ga₄₈O₇₂), in a periodic cell of 11.59 by 12.21 Å at 104° (1.37 nm²) that is 25 Å high.", "dft": "Plane-wave PAW DFT, with a cutoff of 540 eV (around which the plane waves fade out), the Γ point alone, Gaussian smearing of 0.02 eV and a dipole correction. Each gas is one molecule in a box, at the same cutoff. Structures were converged on r²SCAN+rVV10's own forces, to 0.03 eV/Å unless a doubt says otherwise, by our optimiser, in which a learned potential only chooses the next point. Each energy is then a single point with a search for lower electronic states, magnetic ones included. The values in HSE06-D3(BJ), rev-vdW-DF2 and RPBE are such single points on r²SCAN+rVV10's structures, and not those methods' own minima or saddles. RPBE has no dispersion term, so can put a state that dispersion binds, as it does a large adsorbed molecule, far too high.", "search": "Paths were searched with the potential PET-MAD (PET-MAD-S 1.6, learned from r²SCAN without spin), with D3(BJ) added. From 16 choices of reacting atoms it relaxed 214 poses with the bonds half made, tried to climb from 37 of them to saddles, and drove the bonds from 20 other starts, and found 22 paths, repeats included. The choices were of these sorts: S goes to a bridging O of the same Ga atom; S goes to a bridging O that isn't bonded to that Ga atom. 4 of the lowest paths were then tried in DFT. The record gives one that runs downhill from the gas if there is one, and otherwise the lowest, preferring those without side reactions. Each saddle has a negative curvature in DFT, and was followed down on both sides. A lower path, or another reaction altogether, may exist.", "zero_point_terms": "They are harmonic, from the vibrations of 11 atoms at and around the reacting bonds, with all the others held.", "warnings": "The optimiser's points go through the program's interface for dynamics, which can warn of a trajectory's energy whenever the search jumps to an unrelated structure. A real change of electronic state at a given structure shows against its single point, and is then listed as a doubt."}, "known_errors": ["This sort of step hasn't been checked against measurements on surfaces.", "A search with twice the effort and another seed led DFT to a highest saddle or a product over 0.1 eV lower in 8 of 28 repeated cases (by up to 1.19 eV), and to another sort of outcome in 3. On bare oxides alone, it found a lower one in 4 of 7. A finer k-mesh changed 14 cases' energies by 0.003 eV on average (0.4% of their mean size), and by at most 0.01.", "Molecules and crystals passed our check of the changes between like cases, against measured or tabulated enthalpies, which include the vibrations that these energies lack. r²SCAN+rVV10's mean errors, with their shares of the enthalpies' mean size, were 0.17 eV (5%) for 19 sublimations of halides, 0.10 eV (9%) for 13 gaseous dimers and adducts, 0.31 eV (33%) for 9 gas reactions that each exchange two to four F for Cl (half of it from InF₃ alone) and 0.33 eV (35%) for 4 reactions that form gaseous acetylacetonates. In the first two groups its values mostly lie above the enthalpies. On r²SCAN+rVV10's structures the four shares were 4, 8, 50 and 52% in HSE06-D3(BJ); 11, 10, 39 and 46% in rev-vdW-DF2; 43, 42, 41 and 53% in RPBE; 4, 5, 35 and 24% in ωB97M-V.", "Energies are electronic ones, extrapolated to no smearing, with no zero-point, thermal or entropy terms and no spin–orbit coupling. They hold for this slab and coverage, and the slab's size wasn't varied for this case.", "Products in which the halogen has also taken the site of one of the surface's O weren't sought, so the series leave out the few that turned up. "], "doubts": ["Some of these results are doubtful; see the notes after them."], "reacting_bonds": {"site_and_mechanism": "S goes to a bridging O that isn't bonded to that Ga atom", "bonds_to_form": ["Cl124–Ga104", "S121–O112"], "bonds_to_break": ["S121–Cl124"]}, "outcome": "One saddle was found on the path.", "values": [{"quantity": "barrier", "definition": "The energy of the saddle less that of the path's start.", "eV": {"r²SCAN+rVV10": 0.03, "HSE06-D3(BJ)": 0.06, "rev-vdW-DF2": 0.01, "RPBE": 0.03}, "agreement": "The slab's 3 methods with dispersion span 0.05 eV.", "zero_point_term_to_add_eV": {"r²SCAN+rVV10": -0.01}}, {"quantity": "saddle's energy from the gas", "definition": "The energy of the saddle less that of the reactants apart. It's negative where the saddle lies below the gas's level.", "eV": {"r²SCAN+rVV10": -1.32, "HSE06-D3(BJ)": -1.19, "rev-vdW-DF2": -1.08, "RPBE": -0.08}, "agreement": "The slab's 3 methods with dispersion agree on the sign, and span 0.24 eV, or 18% of r²SCAN+rVV10's value. RPBE, without dispersion, has the same sign as r²SCAN+rVV10.", "zero_point_term_to_add_eV": {"r²SCAN+rVV10": 0.02}}, {"quantity": "reverse barrier", "definition": "The energy of the saddle less that of the path's end.", "eV": {"r²SCAN+rVV10": 1.84, "HSE06-D3(BJ)": 2.1, "rev-vdW-DF2": 1.52, "RPBE": 1.38}, "agreement": "The slab's 3 methods with dispersion span 0.58 eV, or 32% of r²SCAN+rVV10's value.", "zero_point_term_to_add_eV": {"r²SCAN+rVV10": -0.04}}, {"quantity": "adsorption energy", "definition": "The energy of the path's start less that of the reactants apart. It's negative where the gas binds. That state is a chemically bound adduct, with S121–O112 formed. Only places near the reacting sites were searched.", "eV": {"r²SCAN+rVV10": -1.35, "HSE06-D3(BJ)": -1.25, "rev-vdW-DF2": -1.09, "RPBE": -0.11}, "agreement": "The slab's 3 methods with dispersion agree on the sign, and span 0.26 eV, or 19% of r²SCAN+rVV10's value. RPBE, without dispersion, has the same sign as r²SCAN+rVV10.", "zero_point_term_to_add_eV": {"r²SCAN+rVV10": 0.03}}, {"quantity": "reaction energy", "definition": "The energy of the path's end less that of the reactants apart. It's negative where the step releases energy. The product is the minimum in which this path ends, and may not be the lowest.", "eV": {"r²SCAN+rVV10": -3.16, "HSE06-D3(BJ)": -3.29, "rev-vdW-DF2": -2.61, "RPBE": -1.46}, "agreement": "The slab's 3 methods with dispersion agree on the sign, and span 0.68 eV, or 22% of r²SCAN+rVV10's value. RPBE, without dispersion, has the same sign as r²SCAN+rVV10.", "zero_point_term_to_add_eV": {"r²SCAN+rVV10": 0.05}}, {"quantity": "reaction energy to the lowest product found", "definition": "The same equation's energy, to the lowest product of a separate search over sites and conformers, which a learned potential proposed and DFT relaxed. No path to that product was calculated. This case's series take this value. Its route or site: S goes to a bridging O of the same Ga atom. In it Ga104 is bonded to O116, O98, O111 and Cl123; O111 is bonded to S121 and Ga104; S121 is bonded to O122, O111 and Cl124; Cl123 is bonded to Ga104 and Ga102.", "eV": {"r²SCAN+rVV10": -3.63, "HSE06-D3(BJ)": -3.79, "rev-vdW-DF2": -3.06, "RPBE": -2.12}, "agreement": "The slab's 3 methods with dispersion agree on the sign, and span 0.73 eV, or 20% of r²SCAN+rVV10's value. RPBE, without dispersion, has the same sign as r²SCAN+rVV10."}], "rate_constants": {"about": "log₁₀ of rates in s⁻¹ over one saddle at one site, by harmonic transition-state theory. Each takes its method's energies, and r²SCAN+rVV10's quantum vibrations of the atoms that the zero-point terms cover, with those under 50 cm⁻¹ raised to that. The spread is that of the methods with dispersion. It isn't the whole error, since tunnelling, other paths, anharmonic motion and the other atoms' entropy are left out. None is given where a barrier is too low for the theory, or from a molecule that the method binds by under 3kT. They haven't been checked against measurements, and aren't rates of growth or etching.", "tables": [{"of": "From the path's start over the saddle. The molecule can desorb instead, so this doesn't rank gases by how readily they react.", "rates": [{"celsius": 150, "log10_per_second": {"r²SCAN+rVV10": null, "HSE06-D3(BJ)": 11.8, "rev-vdW-DF2": null, "RPBE": null}}, {"celsius": 250, "log10_per_second": {"r²SCAN+rVV10": null, "HSE06-D3(BJ)": 11.9, "rev-vdW-DF2": null, "RPBE": null}}, {"celsius": 350, "log10_per_second": {"r²SCAN+rVV10": null, "HSE06-D3(BJ)": 12.0, "rev-vdW-DF2": null, "RPBE": null}}]}, {"of": "Backwards from the path's end over the saddle.", "rates": [{"celsius": 150, "log10_per_second": {"r²SCAN+rVV10": -9.0, "HSE06-D3(BJ)": -12.0, "rev-vdW-DF2": -5.1, "RPBE": -3.5}, "spread_in_decades": 6.9}, {"celsius": 250, "log10_per_second": {"r²SCAN+rVV10": -4.8, "HSE06-D3(BJ)": -7.3, "rev-vdW-DF2": -1.7, "RPBE": -0.4}, "spread_in_decades": 5.6}, {"celsius": 350, "log10_per_second": {"r²SCAN+rVV10": -2.0, "HSE06-D3(BJ)": -4.0, "rev-vdW-DF2": 0.6, "RPBE": 1.7}, "spread_in_decades": 4.6}]}]}, "notes": ["In the potential, 9 of the 22 paths that were found reached the product with no saddle.", "The bond S121–O112 is already made at the path's start, so the reagent is chemically bound there. DFT relaxed the hovering gas straight into that adduct."], "states": {"about": "All of these are r²SCAN+rVV10's, unless a key names another method. An atom's number is its place in the cell, and a bonded neighbour is any atom within about 1.3 times the sum of the covalent radii, which at a saddle can be a mere contact. Energies count from the surface before the step, with any arriving gas far away. An imaginary wavenumber is from DFT's curvature along a direction that the optimiser's model gave, so its size is a lower limit. A slab's gap and edges are those of the whole thin slab at its k-points, surface states and underside included, so they aren't the material's own. Where a molecule has no bound empty level, its LUMO is a state of its box. The dipole is the whole cell's, and is positive where its positive end is on top. A bond is called parted once it's over a fifth longer than at first, so its atoms can still be bonded neighbours.", "in_order": [{"state": "the surface before the step", "is": "a minimum", "bonded_neighbours_Å": {"Ga104": "O111 1.73, O116 1.79, O98 1.83", "O112": "Ga103 1.73, Ga86 1.85"}, "bader_charges_e": {"Ga104": 1.85, "O112": -1.24}, "gap_eV": {"r²SCAN+rVV10": 1.92, "HSE06-D3(BJ)": 3.11}, "band_edges_from_the_vacuum_eV": {"r²SCAN+rVV10": {"highest_filled": -6.41, "lowest_empty": -4.48}, "HSE06-D3(BJ)": {"highest_filled": -7.19, "lowest_empty": -4.08}}, "dipole_e_Å": 0.0}, {"state": "the arriving gas", "is": "a molecule of SOCl₂", "lengths_Å": {"S121–Cl124": 2.09}, "bonded_neighbours_Å": {"S121": "O122 1.44, Cl123 2.09, Cl124 2.09", "Cl124": "S121 2.09"}, "bader_charges_e": {"S121": 1.76, "Cl124": -0.27}, "homo_lumo_gap_eV": {"r²SCAN+rVV10": 4.44, "HSE06-D3(BJ)": 5.38}}, {"state": "the path's start", "is": "a minimum", "energy_eV": -1.35, "lengths_Å": {"Cl124–Ga104": 3.6, "S121–O112": 2.02, "S121–Cl124": 2.29}, "bonded_neighbours_Å": {"Ga104": "O111 1.73, O116 1.80, O98 1.83", "O112": "Ga103 1.82, Ga86 1.92, S121 2.02", "S121": "O122 1.50, O112 2.02, Cl123 2.14, Cl124 2.29, Ga103 2.80", "Cl124": "S121 2.29, Ga102 2.38"}, "bader_charges_e": {"Ga104": 1.85, "O112": -1.18, "S121": 1.76, "Cl124": -0.33, "sum over the atoms from the gas": -0.12}, "gap_eV": {"r²SCAN+rVV10": 0.97, "HSE06-D3(BJ)": 2.08}, "dipole_e_Å": 0.03, "other_bonds_since_the_reactants": "Ga102–Cl124, Ga103–S121 and Ga103–O122 formed"}, {"state": "the saddle", "is": "a saddle", "energy_eV": -1.32, "lengths_Å": {"Cl124–Ga104": 3.5, "S121–O112": 1.86, "S121–Cl124": 2.43}, "angles_deg": {"S121–Cl124–Ga104": 97, "Cl124–S121–O112": 104}, "imaginary_wavenumber_per_cm": 65, "bonded_neighbours_Å": {"Ga104": "O111 1.73, O116 1.81, O98 1.83", "O112": "Ga103 1.86, Ga86 1.97, S121 1.86", "S121": "O122 1.51, O112 1.86, Cl123 2.18, Cl124 2.43, Ga103 2.75", "Cl124": "Ga102 2.32, S121 2.43"}, "bader_charges_e": {"Ga104": 1.85, "O112": -1.15, "S121": 1.79, "Cl124": -0.39, "sum over the atoms from the gas": -0.17}, "gap_eV": {"r²SCAN+rVV10": 0.82, "HSE06-D3(BJ)": 1.88}, "dipole_e_Å": -0.14, "other_bonds_since_the_reactants": "Ga102–Cl124, Ga103–S121 and Ga103–O122 formed"}, {"state": "the path's end", "is": "a minimum", "energy_eV": -3.16, "lengths_Å": {"Cl124–Ga104": 2.35, "S121–O112": 1.54, "S121–Cl124": 3.42}, "bonded_neighbours_Å": {"Ga104": "O111 1.76, O98 1.86, O116 1.87, Cl124 2.35", "O112": "S121 1.54, Ga103 2.05, Ga86 2.23", "S121": "O122 1.52, O112 1.54, Cl123 2.10, Ga103 2.62", "Cl124": "Ga104 2.35, Ga102 2.37"}, "bader_charges_e": {"Ga104": 1.88, "O112": -1.33, "S121": 2.19, "Cl124": -0.58, "sum over the atoms from the gas": 0.08}, "gap_eV": {"r²SCAN+rVV10": 1.98, "HSE06-D3(BJ)": 3.16}, "dipole_e_Å": 0.21, "other_bonds_since_the_reactants": "Ga102–Cl124, Ga103–S121 and Ga103–O122 formed, and Ga86–O112 parted"}]}, "structures": {"about": "Positions in Å of the reacting groups and the atoms that hold them, with the vacuum along +z. The minima and saddles are r²SCAN+rVV10's. The slab is periodic in its plane, so two bonded atoms may be printed a cell apart.", "the path's start": "Ga86 7.30 9.96 12.25; O98 4.46 11.77 12.24; Ga102 7.22 13.13 13.61; Ga103 10.18 10.62 13.59; Ga104 4.31 10.40 13.45; O111 2.69 9.90 13.80; O112 8.50 9.92 13.75; O116 5.85 9.53 13.78; S121 8.40 10.30 15.73; O122 9.71 11.01 15.54; Cl123 8.40 10.42 17.87; Cl124 6.77 11.91 15.59", "the saddle": "Ga86 7.28 9.95 12.22; O98 4.47 11.78 12.24; Ga102 7.20 13.11 13.67; Ga103 10.22 10.64 13.60; Ga104 4.34 10.43 13.48; O111 2.72 9.91 13.81; O112 8.55 9.85 13.72; O116 5.88 9.53 13.76; S121 8.32 10.17 15.54; O122 9.62 10.92 15.51; Cl123 8.37 9.85 17.69; Cl124 6.67 11.96 15.60", "the path's end": "Ga86 7.20 9.94 12.14; O98 4.50 11.85 12.26; Ga102 7.08 13.05 13.71; Ga103 10.50 10.80 13.61; Ga104 4.57 10.74 13.76; O111 2.98 10.00 13.90; O112 8.72 9.80 13.77; O116 5.98 9.53 13.65; S121 8.69 9.96 15.31; O122 9.79 11.00 15.45; Cl123 9.59 8.16 15.87; Cl124 5.85 11.87 15.36"}, "notes_on_the_results": {"doubts": ["One of the potential's lowest adsorbed complexes reacted as DFT relaxed it, by this step or another, so there may be a way with no barrier."]}, "run_times": ["search for a molecule's low forms with the learned potential OrbMol-v2 (4 atoms): 10 s on 8 vCPUs (AMD EPYC).", "search for the step's paths with the learned potential PET-MAD and D3(BJ) (124 atoms): 8,896 s on 16 vCPUs (AMD EPYC).", "r²SCAN+rVV10 relaxation, with the learned potential PET-MAD choosing the steps, 9 runs (120 to 124 atoms): 46 to 308 s each on 16 vCPUs (AMD EPYC, Intel Xeon, Intel Xeon Platinum 8488C).", "r²SCAN+rVV10 single point, with a search for lower electronic states, 12 runs (120 to 124 atoms): 56 to 119 s each on 16 vCPUs (AMD EPYC, Intel Xeon, Intel Xeon 6975P-C).", "r²SCAN+rVV10 relaxation of a molecule in the DFT code, with the learned potential PET-MAD choosing the steps (4 atoms): 15 s on 8 vCPUs (AMD EPYC).", "r²SCAN+rVV10 single point of a molecule in the DFT code, with a search for lower electronic states (4 atoms): 20 s on 8 vCPUs (AMD EPYC).", "r²SCAN+rVV10 search for saddles and their ends in the DFT code, with the learned potential PET-MAD choosing the steps (124 atoms): 1,059 s on 16 vCPUs (AMD EPYC).", "search for the lowest product with the learned potential PET-MAD and D3(BJ) (124 atoms): 589 s on 16 vCPUs (Intel Xeon).", "rev-vdW-DF2 single point, with a search for lower electronic states, 2 runs (120 to 124 atoms): 48 to 77 s each on 16 vCPUs (AMD EPYC).", "RPBE single point, with a search for lower electronic states, 2 runs (120 to 124 atoms): 41 to 57 s each on 16 vCPUs (Intel Xeon).", "HSE06-D3(BJ) single point, with a search for lower electronic states (124 atoms): 305 s on 16 vCPUs (AMD EPYC).", "ωB97M-V single point, with a search for lower electronic states (124 atoms): 1,458 s on 16 vCPUs (AMD EPYC).", "rev-vdW-DF2 single point of a molecule in the DFT code, with a search for lower electronic states (4 atoms): 13 s on 8 vCPUs (AMD EPYC).", "RPBE single point of a molecule in the DFT code, with a search for lower electronic states (4 atoms): 8 s on 8 vCPUs (AMD EPYC).", "HSE06-D3(BJ) single point of a molecule in the DFT code, with a search for lower electronic states (4 atoms): 15 s on 8 vCPUs (AMD EPYC).", "HSE06-D3(BJ) single point, with a search for lower electronic states (120 atoms): 16 s on one H200.", "rev-vdW-DF2 single points on 3 structures in the DFT code, with a search for lower electronic states (124 atoms): 214 s on 16 vCPUs (AMD EPYC).", "RPBE single points on 3 structures in the DFT code, with a search for lower electronic states (124 atoms): 153 s on 16 vCPUs (AMD EPYC).", "HSE06-D3(BJ) single points on 3 structures in the DFT code, with a search for lower electronic states (124 atoms): 67 s on one H200.", "r²SCAN+rVV10 force constants by finite differences in the DFT code, 4 runs (120 to 124 atoms): 547 to 992 s each on 16 vCPUs (AMD EPYC, Intel Xeon).", "r²SCAN+rVV10 force constants by finite differences in the DFT code (4 atoms): 59 s on 8 vCPUs (AMD EPYC)."]}